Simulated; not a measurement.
{"formula": "VRuIr6", "space_group": "P4/mmm", "property": "Mössbauer parameters", "of": {"nucleus": "99Ru"}, "method": {"name": "r²SCAN", "program": "dft", "known_error": "In our tests its isomer shifts missed 11 measured ones by 0.06 mm/s on average, of a range of 1.9."}, "notes": ["The parameters are for atoms at rest. Velocities are for the γ ray of 89.4 keV. The coupling is eQVzz, for the excited level's tabulated quadrupole moment Q of +231 mb (Stone, IAEA, INDC(NDS)-0833, 2021).", "The isomer shift is against Ru metal, from the density at the nucleus by a straight line that is fitted to the measured shifts of 11 sites. Four of those are complex ions, which we calculated in salts of our own choice. We haven't compared this nucleus's calculated couplings with measured ones.", "Spin–orbit coupling is left out, which can move the gradients at and beside Ir. In our tests it moved some heavy elements' by next to nothing, and Bi's in Bi₂Se₃ by over half."], "structure": {"cell": {"a": 5.402, "c": 3.82}, "sites": [["V", "1a", 0, 0, 0], ["Ru", "1c", 0.5, 0.5, 0], ["Ir", "2f", 0, 0.5, 0], ["Ir", "4k", 0.2489, 0.2489, 0.5]], "relaxed_in": "r²SCAN", "starting_structure": "a calculated one from the Alexandria database"}, "values": {"sites": {"Ru": {"isomer_shift_mm_per_s": -0.19, "quadrupole_coupling_mm_per_s": 0.14, "Vzz_1e21_V_per_m2": 1.84, "asymmetry": 0, "Vzz_axis": "along c"}}}, "ground_state": {"method": "r²SCAN", "program": "dft", "energy_above_hull_meV_per_atom": 46, "magnetic_order": "none"}, "notes_on_the_results": {"notes": ["By Löwdin's projections, Ru's d orbitals hold 7.23 electrons, and dxy + dx²−y² − (dxz + dyz)/2 − dz² is +0.02, with z along the axis of Vzz. These counts move charge from anions to cations, so they compare only between sites with like neighbours, and to about 0.03 electron. A positive imbalance makes Vzz more positive, but uneven p orbitals, which aren't counted, often outweigh it."]}, "run_times": {"this_property": ["r²SCAN single point with electric field gradients (8 atoms, 3,564 k-points): 14 s on 16 vCPUs (AMD EPYC).", "r²SCAN single point with electric field gradients (8 atoms, 1,584 k-points): 34 s on 4 vCPUs (AMD EPYC).", "r²SCAN single point (8 atoms, 784 k-points): 24 s on 4 vCPUs (AMD EPYC).", "Together these used 7.6 vCPU-minutes."]}}